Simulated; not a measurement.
{"formula": "Zr2NbSn", "space_group": "P4/mmm", "property": "optical response and colour of a metal", "method": {"name": "r²SCAN", "program": "dft", "known_error": "In our tests on 21 metals, its reflectance near 633 nm missed the measured one by 4 percentage points in the median, but by 19 to 28 in copper, TiN and AuAl₂, and in an earlier test by 38 in VN."}, "notes": ["The spectrum is that of independent particles, without local fields or spin–orbit coupling. The free electrons' damping isn't calculated, but taken as 0.1 eV. The transitions between bands are smeared by 0.1 eV, and their lifetimes, which would smooth peaks and dips, are left out.", "A reflectance is a flat surface's at normal incidence, and the colour is that of its mirror reflection in daylight. They and ε are means over polarisations. The film is free-standing and has that mean ε, and the sunlight is AM1.5G. The sphere is far smaller than the wavelength, and a value for a range is a mean over photon energy.", "The lowest plasmon is taken as the first energy at which ε₁ rises through zero with an ε₂ under 2, or under 5 if that zero is sharp. The strongest peak of energy loss can lie far higher. Over 8 eV ε₁ often grazes zero, so the plasmon can be many eV wide, and another zero could have counted. Its energy hasn't been tested against measurement."], "values": {"unscreened_plasma_energy_of_free_electrons_eV": 4.06, "least_unscreened_plasma_energy_over_polarisations_eV": 3.98, "polarisation_of_plasmon_and_onset": "none, as they are those of the mean ε", "lowest_plasmon_eV": 16.93, "interband_onset_eV": null, "reflectance_percent": {"450 nm": 53, "550 nm": 55, "633 nm": 56, "650 nm": 56}, "permittivity_at_633_nm": {"ε1": 1.0, "ε2": 23}, "interband_ε2": {"0.5 eV": 48, "0.75 eV": 40, "1 eV": 41, "1.25 eV": 32, "1.5 eV": 27, "2 eV": 23, "3 eV": 16, "5 eV": 9.9}, "colour_CIELAB": {"L*": 79, "a*": 0, "b*": 2, "C*": 2}, "sunlight_absorbed_by_an_opaque_piece_percent": 41, "daylight_through_a_10_nm_film_percent": 20, "width_of_hyperbolic_range_eV": 0.0, "absorption_of_a_small_sphere_in_water_um2_per_um3": {"400 to 700 nm": 13, "700 to 1350 nm": 4.7}, "mean_interband_ε2_from_800_to_2500_nm": 37}, "structure": {"cell": {"a": 4.679, "c": 3.825}, "sites": [["Zr", "2e", 0, 0.5, 0.5], ["Nb", "1a", 0, 0, 0], ["Sn", "1c", 0.5, 0.5, 0]], "relaxed_in": "r²SCAN", "starting_structure": "a calculated one from the Alexandria database"}, "ground_state": {"method": "r²SCAN", "program": "dft", "energy_above_hull_meV_per_atom": 82, "magnetic_order": "none"}, "notes_on_the_results": {"notes": ["The free electrons' plasma energy is 4.06 eV (4.0 across c and 4.2 along c). The mean ε₁ first rises through zero at 0.75 eV, but with an ε₂ of 44 that is too damped to count as a plasmon. The lowest zero that is sharp, or has little loss, is the plasmon at 16.93 eV.", "The mean ε₂ of the transitions between bands is already over 1 at 0.3 eV, the lowest energy that is looked at, so no onset is given. A clear window, in which it stays under 1 just above the plasmon, is looked for only where the plasmon lies under 5 eV.", "At 633 nm, by axis, ε is 5.0 + 23i across c and −6.8 + 25i along c. Depending on the polarisation, it reflects 53% across c and 63% along c, a contrast of 10 points.", "The absorption of a small sphere of it in water has no strong, clear peak between 0.5 and 5 eV, but rises to 54 μm² per μm³ by 5 eV. The sphere's plasmon needs ε₁ near −3.5 and a small ε₂.", "From 1.64 eV to 2.64 eV, ε₁ is negative for one polarisation and positive for another, and that is the widest of several such stretches. But to count as hyperbolic it has to be larger in size than ε₂ in both, and no such range is 0.05 eV wide. Within that stretch it comes nearest at 1.92 eV, where ε is 5.0 + 22i across c and −7.2 + 26i along c."]}, "run_times": {"this_property": ["r²SCAN single point with independent-particle optics (4 atoms, 686 k-points, 66 bands, k·p interpolation between the k-points): 39 s on 4 vCPUs (Intel Xeon)."]}}